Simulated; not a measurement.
{"step": "SiH3SiHSiH3* → SiH3SiH* + SiH3*", "face": "C54-TiSi₂(131)", "about": "Part of a network of reactions for the thermal atomic layer deposition of TiSi2 on itself. The slab was cut from the crystal at rev-vdW-DF2's lattice (a = 4.805, b = 8.267, c = 8.541 Å), and is 7.5 Å thick, with its lowest 50% of atoms held and Si and Ti outermost. In rev-vdW-DF2 its surface energy is 10% above that of the lowest face that was tried, (111), at chemical potentials midway between those of the film's equilibria with its two neighbouring solids. In rev-vdW-DF2's tests of this slab with Cl, CO and an adatom, a finer k-mesh than the energies' moved an energy of adsorption by up to 0.01 eV (0.8%), a wider cell (where the site was the same) by 0.008 eV (0.5%), and more held layers by 0.01 eV (0.7%), where the percentages are of those energies' mean size. By rev-vdW-DF2's static energies this ending would take up more Si even at the film's Si-poor limit, so a lone fragment here binds to a face that would probably be partly covered. The film is taken to be this form of the crystal, though it may grow in another, or be amorphous.", "method": "Plane-wave PAW DFT in our DFT code. rev-vdW-DF2 made the structures and vibrations, from starts that learned potentials proposed, and r²SCAN+rVV10, optB88-vdW and RPBE are single points on those structures. optB88-vdW is close kin to rev-vdW-DF2, so their agreement shows little, and RPBE has no dispersion, so it binds large fragments too weakly. A star marks what is adsorbed. Each fragment is alone in its cell on a clean face, where a film that grows is crowded and rough. Energies are electronic, with no zero-point energy unless they say so. The slab is Ti24Si48, with its lowest 36 atoms held, in a cell of 1.11 nm² by 25 Å, with a dipole correction. Its k-mesh is 2×2 shifted for structures and 3×3 shifted for energies, which are extrapolated from a Gaussian smearing of 0.2 eV. Each energy had a search for lower electronic states. rev-vdW-DF2's also tested for a magnet, and the other methods have spin only where it found one. Wavenumbers are with the slab held still, so by the reduced mass the stretch of a bond to one of its atoms is too low, by up to about half where that atom is much the lighter. Reactants and products are each at their lowest found, and apart, from runs that aren't among those timed here. Atoms count as bonded within 1.22 times the sum of their covalent radii plus 0.1 Å, and hollows of different stacking aren't told apart.", "search": "The learned potential PET-MAD began 18 scans and 40 guesses with the bonds half made, and refined the lowest, which it also tried at 24 other places. Another learned potential climbed from 32 copies of the lowest tops. DFT tried 2 of the lowest paths, and a lower one may exist. Moves between sites and conformers are taken to be faster than the step. One calculator jumped between all these structures, which is the likely cause of any warning on its trajectory's energy.", "known_errors": ["Against 15 barriers of small molecules on Ru, Rh, Ir and NiAl, derived from measurements (three are those of functionals that match molecular beams, one of them RPBE), the mean absolute error was 0.41 eV (46% of the mean size) in rev-vdW-DF2, 0.50 (55%) in r²SCAN+rVV10, 0.35 (39%) in optB88-vdW and 0.16 (18%) in RPBE. On average rev-vdW-DF2 put the 7 from the gas 0.56 eV (77%) too low, the 5 splittings on the surface 0.29 eV (31%) too low and the 3 recombinations 0.28 eV (22%) too high. In rev-vdW-DF2, 29 differences between them of over 0.2 eV (0.87 on average) were 58% off, and 86% had the right sign. So rev-vdW-DF2 missed our pass mark (0.2 eV and 25%, with differences under 50% off and 85% right in sign). RPBE met it. Trends between faces are barely tested. No measured case had a halogen, a precursor or a large ligand, or was on Mo or a silicide.", "A random 162 steps were searched again on PET-MAD alone, about three times as hard and from another seed. In rev-vdW-DF2 its top was over 0.1 eV lower (about 14% of a typical barrier) in 24, and that much higher in 11. Only 10 of the lower ones were converged saddles that lead to the products, and those were at most 0.5 eV lower.", "As a test of the program alone, VASP made r²SCAN+rVV10 single points on the same structures for 1099 steps of smaller fragments without spin. Its barriers differed from our DFT code's by a mean 0.004 eV (0.6% of their mean size), and by at most 0.03."], "outcome": "The top is a saddle that was converged on DFT's forces, with a negative curvature along its mode. DFT relaxations from its two sides gave the structures before and after it. Those could stop at 0.05 eV/Å, so either may be a shelf and no true minimum.", "top_above_the_reactants_eV": {"rev-vdW-DF2": 0.06, "r²SCAN+rVV10": 0.05, "optB88-vdW": 0.06, "RPBE": 0.06, "range": "0.01 eV, of values near zero (0.01 eV without RPBE)"}, "reaction_energy_eV": {"rev-vdW-DF2": -0.83, "r²SCAN+rVV10": -0.87, "optB88-vdW": -0.72, "RPBE": -0.83, "range": "0.15 eV, 18% of their mean size (0.15 eV without RPBE)", "signs": "agree"}, "rates": {"about": "By transition-state theory, at kT/h over the highest in free energy of the top and the two sides, with no tunnelling, diffusion or count of equivalent paths. Where two fragments meet, a constant is per site, and is to be multiplied by both coverages. The adsorbate's atoms vibrate harmonically on a rigid slab, with imaginary modes and those under 50 cm⁻¹ raised to that, which understates the entropy of what is loosely bound.", "°C": [200, 300, 400], "forward": {"rev-vdW-DF2_zero_point_change_to_the_top_eV": -0.01, "rev-vdW-DF2_prefactor_over_the_top_at_300_°C_per_s": "4.9e+12", "log10_rate_constant_per_s": {"rev-vdW-DF2": [12.2, 12.3, 12.4], "r²SCAN+rVV10": [12.3, 12.4, 12.4], "optB88-vdW": [12.1, 12.2, 12.3], "RPBE": [12.1, 12.2, 12.3], "range": [0.2, 0.2, 0.1], "range_without_RPBE": [0.2, 0.2, 0.1]}}, "backward": {"rev-vdW-DF2_zero_point_change_to_the_top_eV": 0.04, "rev-vdW-DF2_prefactor_over_the_top_at_300_°C_per_s": "7.0e+12", "log10_rate_constant_per_s": {"rev-vdW-DF2": [3.0, 4.7, 5.9], "r²SCAN+rVV10": [2.6, 4.4, 5.7], "optB88-vdW": [4.0, 5.6, 6.7], "RPBE": [2.8, 4.6, 5.8], "range": [1.4, 1.2, 1.0], "range_without_RPBE": [1.4, 1.2, 1.0]}}}, "in_rev-vdW-DF2": {"apart": {"SiH3SiHSiH3*": "Si to 1 Si and 2 Ti; H to 1 Ti (×3); Si to 2 Si and 1 Ti; Si to 2 Ti", "SiH3*": "Si to 3 Si and 2 Ti; H to 1 Ti (×2)", "SiH3SiH*": "Si to 3 Si and 2 Ti; Si to 1 Si and 2 Ti; H to 1 Ti (×2)"}, "along_the_path": {"before": {"eV_against_the_top_on_the_structures_mesh": -0.05, "parting_Si1–Si5_Å": 2.48, "bonded": "Si to 1 Si and 2 Ti; H to 1 Ti (×3); Si to 2 Si and 1 Ti; Si to 2 Ti"}, "top": {"eV_against_the_top_on_the_structures_mesh": 0.0, "parting_Si1–Si5_Å": 2.72, "bonded": "Si to 1 Si and 2 Ti; H to 1 Ti (×3); Si to 2 Si and 1 Ti; Si to 2 Ti"}, "after": {"eV_against_the_top_on_the_structures_mesh": -0.05, "parting_Si1–Si5_Å": 3.23, "bonded": "Si to 1 Si and 2 Ti; H to 1 Ti (×3); Si to 2 Si and 1 Ti; Si to 2 Ti"}}, "at_the_top": {"bonds_to_the_slab_Å": {"Si1–Si(s)": [2.37], "Si1–Ti(s)": [2.65, 2.79], "H3–Ti(s)": [1.96], "H4–Ti(s)": [1.89], "Si5–Si(s)": [2.33, 2.49], "Si5–Ti(s)": [2.59], "Si7–Ti(s)": [2.67, 2.7], "H8–Ti(s)": [1.88]}, "own_bonds_Å": {"Si1–H2": 1.5, "Si1–H3": 1.6, "Si1–H4": 1.63, "Si1–Si5": 2.72, "Si5–H6": 1.5, "Si5–Si7": 2.57, "Si7–H8": 1.63, "Si7–H9": 1.5, "Si7–H10": 1.52}, "bader_charge_e": -1.06, "bader_charges_e": {"Si1": 1.44, "Si5": 0.38, "Si7": 1.52}, "work_function_eV": {"clean": 4.38, "with_it": 4.51}, "d_band_centre_of_the_bonded_atoms_when_clean_eV": 1.09, "largest_move_of_a_slab_atom_Å": 0.42, "wavenumbers_cm-1": "100 119 162 172 222 238 273 293 319 346 385 403 479 493 520 567 593 670 791 888 1231 1294 1311 1399 1459 1538 1995 2063 2098 2106", "structure_Å": "Si1 0.00 0.00 1.67; H2 0.08 -0.30 3.14; H3 -1.09 1.17 1.82; H4 -0.54 -1.48 1.27; Si5 2.63 0.66 1.59; H6 2.84 0.60 3.08; Si7 2.73 3.22 1.88; H8 2.55 4.83 1.76; H9 3.80 3.29 2.93; H10 1.45 2.94 2.65; Ti(s) -0.44 -1.28 -0.60; Ti(s) -1.40 1.69 -0.05; Si(s) 1.03 0.78 -0.31; Ti(s) 3.20 2.06 -0.51; Si(s) 3.82 -0.62 0.06; Ti(s) 2.32 4.95 -0.10"}}, "doubts": ["Some of these results are doubtful; see the notes after them."], "notes_on_the_results": {"doubts": ["On a rigid slab the saddle has no imaginary mode, so its lowest one is left out of the rates."]}, "run_times": ["a search for a fragment's poses with the learned potential PET-MAD (82 atoms): 730 s on 16 vCPUs (Intel Xeon).", "a search for a step's saddles with the learned potential PET-MAD (82 atoms): 987 s on 16 vCPUs (Intel Xeon).", "rev-vdW-DF2 search for a saddle and its ends in our DFT code, with the learned potential PET-MAD choosing the steps, 2 runs (82 atoms): 204 to 234 s each on 16 vCPUs (AMD EPYC, Intel Xeon).", "rev-vdW-DF2 relaxation of a slab in our DFT code (72 atoms): 31 s on 16 vCPUs (AMD EPYC).", "rev-vdW-DF2 single point on a slab in our DFT code, with a search for lower electronic states, 3 runs (72 to 82 atoms): 14 to 590 s each on 16 vCPUs (AMD EPYC).", "r²SCAN+rVV10 single point on a slab in our DFT code, with a search for lower electronic states, 2 runs (72 to 82 atoms): 102 to 104 s each on 16 vCPUs (AMD EPYC).", "optB88-vdW single point on a slab in our DFT code, with a search for lower electronic states, 2 runs (72 to 82 atoms): 31 to 63 s each on 16 vCPUs (AMD EPYC, Intel Xeon).", "RPBE single point on a slab in our DFT code, with a search for lower electronic states, 2 runs (72 to 82 atoms): 40 to 43 s each on 16 vCPUs (Intel Xeon).", "searches for saddles and their ends with a learned potential, and not DFT (82 atoms): 19 s on one shared H100.", "rev-vdW-DF2 force constants of an adsorbate by finite differences in our DFT code, 2 runs (82 atoms): 290 to 376 s each on 16 vCPUs (AMD EPYC, Intel Xeon)."]}